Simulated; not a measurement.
{"formula": "C32H30Fe2N4O2", "space_group": "P-1", "property": "refractive index and optical absorption", "method": {"name": "r²SCAN+rVV10 by independent particles, moved to HSE06's gap, without excitons, local fields, phonons or spin–orbit coupling", "program": "dft"}, "notes": ["The onsets rest on HSE06's gap, which is too narrow in such crystals, and leave out excitons, which lower a real edge and so take back much of that error, or reverse it. In our two tests, that gap lay 0.3 and 0.4 eV above the measured edge of absorption.", "Coordinates of k are in the reciprocal axes of the conventional cell.", "The remaining notes are on the crystal's structure and ground state.", "In a crystal of molecules, the gap in r²SCAN+rVV10 was typically 35 to 45% narrower than by G₀W₀ in our tests."], "caution": "Some of these results are doubtful; see the notes after them.", "values": {"refractive_index_at_long_wavelengths": 1.82, "electronic_permittivity": 3.3, "refractive_index_at_589_nm": 1.86, "refractive_index_at_589_nm_by_polarisation": {"at 25° from a": 1.79, "at 26° from b": 1.82, "at 43° from c": 1.96}, "birefringence_at_long_wavelengths": 0.141, "birefringence_at_589_nm": 0.169, "abbe_number": 27, "onset_of_direct_absorption_at_1_per_μm_eV": 4.0, "onset_above_band_gap_eV": 0.02, "onset_of_direct_absorption_at_10_per_μm_eV": 4.02, "direct_absorption_at_589_nm_per_μm": 0, "efficiency_of_an_ideal_solar_cell_0.5_μm_thick_by_direct_absorption_percent": 0.0}, "structure": {"cell": {"a": 6.981, "b": 9.975, "c": 10.367, "alpha": 63.28, "beta": 76.28, "gamma": 72.23}, "sites": [["N", "2i", -0.0022, 0.1283, 0.1284], ["N", "2i", 0.1845, 0.8638, 0.7873], ["H", "2i", 0.0488, 0.7226, 0.3205], ["H", "2i", 0.0555, 0.4626, 0.1148], ["H", "2i", 0.0819, 0.9156, 0.3983], ["H", "2i", 0.0585, 0.3764, 0.4011], ["H", "2i", 0.1105, 0.0977, 0.3561], ["H", "2i", 0.3303, 0.6064, 0.4721], ["H", "2i", 0.3436, 0.7312, 0.1009], ["H", "2i", 0.3332, 0.4693, 0.9343], ["H", "2i", 0.331, 0.249, 0.5334], ["H", "2i", 0.3415, 0.2351, 0.1188], ["H", "2i", 0.3864, 0.1115, 0.9879], ["H", "2i", 0.4036, 0.8514, 0.2764], ["H", "2i", 0.3937, 0.3028, 0.2361], ["H", "2i", 0.419, 0.105, 0.293], ["H", "2i", 0.569, 0.5099, 0.6795], ["Fe", "2i", 0.24, 0.3727, 0.7443], ["C", "2i", 0.0109, 0.0188, 0.4198], ["C", "2i", 0.0484, 0.8171, 1.0057], ["C", "2i", 0.0737, 0.5914, 0.6527], ["C", "2i", 0.0752, 0.5463, 0.8042], ["C", "2i", 0.0926, 0.2375, 0.7252], ["C", "2i", 0.1122, 0.1899, 0.8751], ["C", "2i", 0.1912, 0.9117, 0.637], ["C", "2i", 0.2784, 0.5807, 0.5856], ["C", "2i", 0.2618, 0.7747, 0.0086], ["C", "2i", 0.2805, 0.508, 0.8307], ["C", "2i", 0.2911, 0.2245, 0.6477], ["C", "2i", 0.3459, 0.8058, 0.8674], ["C", "2i", 0.3238, 0.1505, 0.8881], ["C", "2i", 0.4058, 0.5291, 0.6957], ["C", "2i", 0.4335, 0.1709, 0.7487], ["C", "2i", 0.4397, 0.2103, 0.198], ["O", "2i", 0.3511, 0.8963, 0.5618]], "relaxed_in": "r²SCAN+rVV10", "starting_structure": "a measured one from the Crystallography Open Database"}, "ground_state": {"method": "r²SCAN+rVV10", "program": "dft", "energy_above_hull_meV_per_atom": 214, "magnetic_order": "none"}, "notes_on_the_results": {"notes": ["The shift to HSE06's gap, of 1.39 eV, is probably set by d or f levels. It would then be false for the other transitions, and this spectrum far from the real one.", "Every transition is moved up by 1.39 eV, which makes the least direct gap 4.00 eV, as in HSE06. That is also its band gap, to within 0.02 eV.", "The transition across r²SCAN+rVV10's least direct gap, at a point near k = (0.04, 0.35, 0.63), is weak: its Kane energy 2|p|²/m is 0.14 eV, as a mean over polarisations. That is summed over the 2 transitions within about 0.03 eV of the lowest. The first transition at that point whose mean Kane energy is 1 eV or more lies 1.53 eV higher. But absorption is strong just above that gap, so the transition across the least direct gap doesn't describe the edge.", "Some polarisation reaches 1 per μm at 4.00 eV, but from 4.55 to 4.71 eV none does, and only at 5.19 eV do they all. The first polarisation lies at 46° from c and the last at 28° from a, 84° apart. In between, the strongest absorption falls back to 0.00 per μm, at 4.30 eV.", "Up to 11 eV, the mean ε₂, smoothed by 0.1 eV, has 6 peaks, of which the lowest in energy and the most prominent are 1.1 at 4.1 eV, 2.5 at 5.6 eV, 4.7 at 6.8 eV and 3.0 at 9.3 eV.", "A weaker band lies below the main absorption, and the onset at 1 per μm may be either's.", "If this gap lies between the filled and the empty d levels of Fe, HSE06 may overstate it, since in pyrite it sets such levels over 1 eV farther apart than GW does (Zhang and Jiang, 2021, Front. Chem. 9, 747972). The onsets would then be too high, and the index too low.", "The remaining notes are on the crystal's structure and ground state.", "The crystal's relaxation moved far from the starting structure.", "Its volume ends 8% smaller than in the measured structure from which it began. The calculation leaves out thermal and zero-point expansion."], "on_the_method": {"known_error": "In our test on pyrite, in which so large a shift was set by d levels, this method put the edge of absorption over 1 eV too high."}}, "run_times": {"this_property": ["HSE06 single point with band energies (70 atoms, 18 k-points, bands at 8 k-points): 43 s on 32 vCPUs (AMD EPYC).", "r²SCAN+rVV10 single point with independent-particle optics (70 atoms, 36 k-points, 278 bands, k·p interpolation between the k-points): 84 s on 16 vCPUs (Intel Xeon).", "r²SCAN+rVV10 single point with independent-particle optics (70 atoms, 36 k-points, 1 k-point for the optics, 105 empty bands): 52 s on 16 vCPUs (AMD EPYC).", "Together these used 59 vCPU-minutes."]}}